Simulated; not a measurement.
{"formula": "SnCl2", "space_group": "Pnma", "property": "the gap and the moments in a hybrid functional", "method": {"name": "a hybrid functional, starting from the crystal as relaxed in r²SCAN+rVV10", "program": "dft", "settings": {"hybrid": "r2SCANh"}, "run_in": "r²SCANh", "as_run": ["The DFT code calculated the crystal as relaxed in r²SCAN+rVV10, with no atom moved, in r²SCANh, which has 10% exact exchange at every range, with the rest of exchange and correlation from r²SCAN."], "in_general": "Bands and any moments are made self-consistent in the hybrid from the ground state's magnetic order, with atoms held and without spin–orbit coupling. The less a crystal screens, the more exact exchange it needs. In our tests against 125 nonmagnetic solids' measured gaps, HSE06 was mostly nearer where PBE0 gave under 5 eV, which averaged 0.5 too wide. PBE0 was nearer above. Beyond 6.5 eV both fell short. The DFT code gives the levels and the moments, and our own scripts find the band edges among them."}, "notes": ["The DFT code calculated the crystal as relaxed in r²SCAN+rVV10, with no atom moved, in r²SCANh, which has 10% exact exchange at every range, with the rest of exchange and correlation from r²SCAN."], "values": {"band_gap_by_r²SCANh_in_eV": 3.98}, "structure": {"cell": {"a": 7.828, "b": 4.315, "c": 9.305}, "sites": [["Sn", "4c", 0.2306, 0.25, 0.0708], ["Cl", "4c", 0.0226, 0.25, 0.848], ["Cl", "4c", 0.143, 0.25, 0.4222]], "relaxed_in": "r²SCAN+rVV10", "starting_structure": "a measured one from the Crystallography Open Database"}, "notes_on_the_results": {"notes": ["Band gap (r²SCANh): 3.98 eV, indirect, from a point near k = (0, 0.33, 0) to the zone-boundary point k = (0.5, 0, 0.5). The least direct gap is 4.22 eV, at a point near k = (0.43, 0, 0.22). r²SCAN+rVV10's own gap is 3.37 eV, and its least direct gap is 3.60 eV. Here k is in the reciprocal axes of the conventional cell."]}, "run_times": {"this_calculation": ["r²SCANh single point with band energies (12 atoms, 20 k-points, bands at 6 k-points): 69 s on 16 vCPUs (Intel Xeon)."]}}